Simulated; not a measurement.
{"formula": "K8At5Br3", "space_group": "R-3m", "property": "point defect", "of": {"defect": "interstitial K"}, "method": {"name": "r²SCAN+rVV10 supercell at one k-point, searched from several starting structures in PBEsol, corrected for its size, and set against HSE06's band edges", "program": "VASP 6.6.1, with our DFT code for the band edges and the permittivity, and pydefect 0.10.1 for the correction", "known_error": "This sort of defect wasn't checked systematically, but donors' levels deeper than 0.1 eV were 0.4 eV from measured ones on average, and anion vacancies' 0.6 eV; formation energies were 0.5 eV off for Schottky and Frenkel pairs, nearly all in halides, and a like calculation of neutral oxygen vacancies was 0.8 eV off."}, "notes": ["Charges from +1 to −1 were calculated, in a supercell of 48 atoms whose images lie 9.8 Å apart. There, at one mean-value k-point, away from Γ, VASP relaxed seven defect structures with PBEsol, and then, with r²SCAN+rVV10, the best at each charge that the defect held. A relaxation stops, often at its first step in the second functional, once it is predicted to gain under 4 meV more in the first or 8 meV in the second, and that gain is counted. One that runs out of steps may have up to 50 meV left. The size correction (after Kumagai and Oba) uses a static permittivity of 5.1.", "Only its likeliest places were calculated, so a lower one may have been missed. Only the nearest neighbours are listed, so longer bonds may be left out. HSE06 often makes so wide a gap too narrow, by a few tenths of an eV or, in the widest, by over 2 eV, so levels may lie further from one edge or both than is given, and one just inside the true gap may be missed. The edges' error also passes into the formation energies of charged states, and of those with a shallow or localised carrier.", "The remaining notes are on the crystal's structure and ground state.", "Nearly all the compounds of At from which the hull is built are copies of like elements' compounds, so a missing competing phase is likelier than usual.", "Spin–orbit coupling, left out unless a result names it, is strong in At. In our r²SCAN tests it raised four astatides' formation energies by 0.2 eV per At atom, lowered KAtF₄'s by as much, and narrowed the astatides' gaps by up to 0.9 eV.", "The gap in r²SCAN+rVV10 is typically 20 to 30% too narrow, by our tests.", "With spin–orbit coupling a gap in r²SCAN+rVV10 is usually too narrow, so it needn't be nearer the real one than the gap without."], "caution": "Some of these results are doubtful; see the notes after them.", "values": {"host_band_gap_eV": 4.01, "stable_charges": [1, 0], "further_charges_may_be_stable": true, "transition_levels": [{"charges": "+1/0", "above_valence_band_eV": null, "below_conduction_band_eV": null}], "formation_energy_with_fermi_level_at_valence_band_top_eV": {"+1": -2.15, "0": null, "-1": 6.32}, "formation_energy_with_fermi_level_in_mid_gap_eV": -0.15, "growth_for_these_energies": {"favours_the_defect": "most", "chemical_potentials_from_elements_at_0_K_eV": {"K": 0.0}, "in_equilibrium_with": ["the phases into which the crystal would decompose, in its place", "elemental K"]}, "opposite_growth": {"chemical_potentials_from_elements_at_0_K_eV": {"K": -2.88}, "in_equilibrium_with": ["the phases into which the crystal would decompose, in its place", "Br₂ gas at 1000 K and 1 bar", "solid KBr from the Materials Project"], "adds_to_formation_energy_eV": 2.88}}, "structure": {"cell": {"a": 9.811, "c": 24.129}, "sites": [["K", "6c", 0, 0, 0.2579], ["K", "18h", 0.1609, 0.8391, 0.5891], ["At", "3a", 0, 0, 0], ["At", "3b", 0, 0, 0.5], ["At", "9d", 0.5, 0, 0.5], ["Br", "9e", 0.5, 0, 0]], "relaxed_in": "r²SCAN+rVV10", "starting_structure": "a guess, made by putting other elements into another crystal's structure, with its cell estimated from like compounds, by learned potentials and a fit to DFT's volumes"}, "ground_state": {"method": "r²SCAN+rVV10", "program": "our DFT code", "energy_above_hull_meV_per_atom": 15, "magnetic_order": "none"}, "notes_on_the_results": {"notes": ["Aligned by the mean electrostatic potential, HSE06's valence-band top lies 0.32 eV below r²SCAN+rVV10's, and its conduction-band bottom 0.11 eV above r²SCAN+rVV10's, whose gap is 3.59 eV with the supercell's settings. These values leave out spin–orbit coupling, which narrows the ground state's gap by 0.81 eV. Unless it is said below, a deep level stays put while those edges move, so its depth changes by that edge's shift.", "The level (+1/0) isn't settled: at a charge of 0, the search for a trapped electron found only one that has at most a quarter of its orbital on any one atom, and whose depth this method can't give. It isn't known whether the defect can turn negative.", "At a charge of +1, it has 4 At at 3.22 to 3.36 Å and 4 K at 3.48 to 3.56 Å.", "At a charge of −1 it or the atoms near it can rearrange, but the best such structure that was found misses being stable by 0.60 eV where it comes nearest: it has 1 Br at 3.06 Å, 3 At at 3.30 to 3.39 Å and 3 K at 3.36 to 3.49 Å.", "These energies put the crystal 15 meV per atom above its competing phases of other formulas, which is within the functional's error, so it is taken as level with them, which narrows the chemical potentials' range or fixes them.", "These further numbers aren't settled. A state at a charge of 0 isn't counted, since a carrier might trap itself more deeply. If it is counted, then by r²SCAN+rVV10's own states, at +1, 0 and −1, (+1/0) lies 0.03 eV inside the conduction band. At a charge of 0 the search for a trapped electron found one that is bound by 0.24 eV, but only 13% of it lies on its leading atom. The distortion that traps the electron costs 0.23 eV, so that its light would peak at 3.55 eV.", "These numbers aren't settled, and are only for information. With the Fermi level at the valence-band top, the formation energy came out at 1.70 eV or less at a charge of 0. A bound isn't a run's energy, but that of the next charge with a weakly bound carrier added.", "Br₂ is taken as no richer than at 1000 K and 1 bar, and all else is at 0 K. With the Fermi level less than 2.15 eV above the valence-band top its energy is below zero, so it would form until it had pushed the Fermi level back."]}, "run_times": {"this_property": ["Our DFT code, r²SCAN single point, 2 runs (16 atoms): 23 s (16 k-points) and 52 s (4×4×4 k-mesh) on 4 vCPUs (Intel Xeon).", "Our DFT code, r²SCAN single point with band energies (16 atoms, 16 k-points, bands at 26 k-points): 18 s on 16 vCPUs (Intel Xeon).", "Our DFT code, r²SCAN single point with band energies, 2 runs (16 atoms): 22 s (16 k-points, bands at 3 k-points) and 43 s (3×3×3 k-mesh, bands at 4 k-points) on 4 vCPUs (Intel Xeon).", "Our DFT code, HSE06 single point (16 atoms, 2×2×2 k-mesh): 39 s on 16 vCPUs (AMD EPYC).", "Our DFT code, r²SCAN DFPT Γ-point phonons, permittivity and Born charges with their ground state (16 atoms, 16 k-points, 144-point k-mesh for the field's response in a reduced basis): 12 min on 16 vCPUs (Intel Xeon).", "pydefect, finite-size charge corrections, 11 runs: 2 to 3 s each on 4 vCPUs (Intel Xeon), summing to 24 s.", "Its runs, timed or not, include those on the perfect crystal, and any on an element, but not those behind its hull of competing phases."]}}